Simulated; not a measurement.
{"formula": "Sb5O7I", "space_group": "P2_1/c", "property": "an insulator's quasiparticle gap, with spin–orbit coupling", "method": {"name": "G₀W₀ with spin–orbit coupling, starting from the crystal as relaxed in r²SCAN+rVV10", "program": "dft", "run_in": "G₀W₀ with spin–orbit coupling", "as_run": ["G₀W₀ from r²SCAN, by the DFT code, on the structure that r²SCAN+rVV10 relaxed in the DFT code, with the screening's full dependence on frequency and without phonons. Each band edge is then moved as spin–orbit coupling moves it in r²SCAN."], "by_quantity": ["band gap, least direct gap: G₀W₀ from r²SCAN, plus r²SCAN's shift by spin–orbit coupling"], "in_general": "One step of many-body perturbation theory corrects the band edges, usually r²SCAN's. With elements beyond Ni, each then moves as spin–orbit coupling moves it in r²SCAN. Excitons and phonons are left out. On 23 heavy-atom crystals it missed measured gaps by 0.2 eV on average and 0.9 at worst, mostly too wide. Beyond those, CsF's was 0.8 too narrow. Copper's filled d levels make gaps about 1 eV too narrow, probably partly because our basis is incomplete. The DFT code calculates the quasiparticle levels, and r²SCAN's with and without the coupling. Our own scripts extrapolate the first in plane waves and k-points, interpolate them onto the crystal's denser bands, and add the coupling's effect.", "caveats": ["No parameter was fitted to measurement, but r²SCAN is G₀W₀'s usual start here because it came nearest to measured gaps in tests, which may have included this crystal."]}, "notes": ["G₀W₀ from r²SCAN, by the DFT code, on the structure that r²SCAN+rVV10 relaxed in the DFT code, with the screening's full dependence on frequency and without phonons. Each band edge is then moved as spin–orbit coupling moves it in r²SCAN."], "caution": "Some of these results are doubtful; see the notes after them.", "values": {"band_gap_by_G₀W₀_plus_r²SCAN's_shift_by_spin–orbit_coupling_in_eV": 4.08, "least_direct_gap_by_G₀W₀_plus_r²SCAN's_shift_by_spin–orbit_coupling_in_eV": 4.11, "excess_of_the_least_direct_gap_over_the_band_gap_by_G₀W₀_plus_r²SCAN's_shift_by_spin–orbit_coupling_in_eV": 0.02}, "structure": {"cell": {"a": 6.77, "b": 12.652, "c": 13.475, "beta": 121.19}, "sites": [["Sb", "4e", 0.0424, 0.2363, 0.0963], ["Sb", "4e", 0.3268, 0.241, 0.4332], ["Sb", "4e", 0.3263, 0.5506, 0.0814], ["Sb", "4e", 0.3308, 0.548, 0.5721], ["Sb", "4e", 0.3441, 0.7438, 0.2581], ["O", "4e", 0.0189, 0.6116, 0.5025], ["O", "4e", 0.102, 0.6709, 0.0418], ["O", "4e", 0.3383, 0.2479, 0.5869], ["O", "4e", 0.3964, 0.6681, 0.4948], ["O", "4e", 0.4578, 0.633, 0.7147], ["O", "4e", 0.4754, 0.6164, 0.004], ["O", "4e", 0.4804, 0.1383, 0.2766], ["I", "4e", 0.0318, 0.0051, 0.7446]], "relaxed_in": "r²SCAN+rVV10", "starting_structure": "a measured one from the Crystallography Open Database"}, "notes_on_the_results": {"notes": ["Band gap in G₀W₀, with spin–orbit coupling: 4.08 eV, indirect, from Γ to the zone-boundary point k = (0.5, 0, −1). The least direct gap is 4.11 eV, at Γ. Other k-points, in another valley or along a flat band, lie so near an edge in energy that whether the gap is direct is too close to tell. Taken at face value, the valence band is 0.01 eV lower at the zone-boundary point k = (0, 0, 0.5) than at Γ, and the conduction band is 0.02 eV higher at Γ than at the zone-boundary point k = (0.5, 0, −1). Here k is in the reciprocal axes of the conventional cell. Without the coupling the band gap is 4.25 eV. The steps and the error that follow are of that gap.", "In r²SCAN without rVV10, G₀W₀'s two edge states lie 3.00 eV apart. With bare exact exchange in place of r²SCAN's exchange and correlation they would lie 9.6 eV apart, so screening takes back 5.3 eV. The quasiparticles' weights Z are 0.78 at the top and 0.81 at the bottom.", "Convergence: 6 k-points, with the screening and the empty bands cut off at 100 eV, give an unconverged 4.13 eV. Extrapolating the mesh, from 2 and 6 points, changes that by +0.01 eV. Extrapolating the basis, by runs with harder PAW files and cutoffs of up to 260 eV on a coarser mesh, and by a remainder that is fitted to higher cutoffs in small cells, changes it by +0.11 eV. An edge lies between the mesh's points, where the correction is interpolated. The numerical error is about ±0.06 eV, mostly from the basis."], "on_the_method": {"caveats": ["An edge lies between the mesh's points, where the correction is interpolated. The numerical error is about ±0.06 eV, mostly from the basis."], "uncertainty_of_the_calculation": {"band gap": "0.06 eV"}}}, "run_times": {"this_calculation": ["G₀W₀@r²SCAN quasiparticle energies with their ground state, 2 runs (52 atoms, 2 k-points, 2,510 bands, 100 eV screening cutoff): 53 to 54 s each on 16 vCPUs (Intel Xeon).", "G₀W₀@r²SCAN quasiparticle energies with their ground state, 4 runs (52 atoms): from 60 s (2 k-points, 2,740 bands, 105 eV screening cutoff) to 22 min (2 k-points, 9,727 bands, 260 eV screening cutoff) on 60 vCPUs (AMD EPYC), summing to 30 min.", "r²SCAN+rVV10 single point with band energies, 2 runs (52 atoms, 12 k-points): 17 s (bands at 1 k-point) and 18 s (bands at 2 k-points) on 16 vCPUs (Intel Xeon).", "r²SCAN single point, 2 runs (52 atoms): 10 s (12 k-points) and 34 s (54 k-points) on 16 vCPUs (AMD EPYC).", "r²SCAN single point with band energies, 3 runs (52 atoms, 12 k-points): from 14 s (bands at 1 k-point) to 56 s (bands at 52 k-points) on 16 vCPUs, summing to 1.9 min.", "r²SCAN+SOC single point with band energies (52 atoms, 12 k-points, with a search for the band edges over many further k-points): 2.0 min on 16 vCPUs (Intel Xeon).", "Together these used 32 vCPU-hours."]}}